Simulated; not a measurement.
{"formula": "RbTl2VF6", "space_group": "P2_1/c", "property": "relaxed structure and formation energy", "method": {"name": "r²SCAN+U (U = 1 eV on V)", "program": "our DFT code", "known_error": "On oxides and halides with a U in our tests, it missed measured formation enthalpies by 0.03 eV per atom and volumes by 1% on average. Its competing phases and elements may have used any of our builds. Put on one zero, their energies agreed within 0.13 meV per atom in nine of ten, but about one magnetic run in fifty ended in another state."}, "notes": ["A learned potential took the relaxation's first steps, and DFT finished it. No distortion of lower symmetry was looked for, except any that an order of spins or orbitals brings, so the crystal may be unstable against one.", "The values with spin–orbit coupling rest on a further run, with no atom moved and the spins started along c. All the others leave it out. In our tests on six compounds, our DFT code and VASP differed by 0.01 eV per atom on average in the coupling's effect on the formation energy.", "The hull is built from a list of measured and predicted phases of these elements, in the same method. Most of those were relaxed by a learned potential and then loosely by DFT, which in a few left the potential's cell as it was.", "The energies of the metals with a U, and of O₂, F₂ and Cl₂, each have a shift that is fitted to measured formation enthalpies.", "In our tests on fluorides of Cr and Co, the method favoured the metal's higher valence by about 0.2 eV per metal atom, which bears on the energy above the hull.", "A label such as F1 counts that element's sites, in the structure's order.", "The formation energy is relative to bcc Rb, hcp Tl, V's fitted energy and F₂'s fitted energy.", "Our list of phases has no other structure of this formula, so none was compared.", "In our tests on five chlorides and bromides, the gap in r²SCAN with a U was up to 1.5 eV too narrow. We have tested no fluoride, whose gap may be several eV too narrow.", "r²SCAN+U can choose the wrong magnetic order, or give one to a crystal that really has none."], "caution": "Some of these results are doubtful; see the notes after them.", "structure": {"cell": {"a": 5.965, "b": 6.898, "c": 10.975, "beta": 123.95}, "sites": [["Rb", "2a", 0, 0, 0], ["Tl", "4e", 0.2169, 0.0364, 0.7289], ["V", "2d", 0.5, 0, 0.5], ["F", "4e", 0.2087, 0.1492, 0.4969], ["F", "4e", 0.266, 0.7226, 0.9385], ["F", "4e", 0.344, 0.0663, 0.2971]], "relaxed_in": "r²SCAN+U (U = 1 eV on V)", "before_relaxation": {"source": "a calculated one from the Alexandria database", "space_group": "P2_1/c", "cell": {"a": 6.166, "b": 6.912, "c": 11.116, "beta": 123.59}, "sites": [["Rb", "2a", 0, 0, 0], ["Tl", "4e", 0.2215, 0.04, 0.7315], ["V", "2d", 0.5, 0, 0.5], ["F", "4e", 0.2084, 0.1516, 0.4869], ["F", "4e", 0.2741, 0.7308, 0.9355], ["F", "4e", 0.3665, 0.0633, 0.2955]]}}, "values": {"formation_energy_eV_per_atom": -2.696, "energy_above_hull_meV_per_atom": 4, "band_gap_eV": 1.8, "gap_is_direct": false, "least_direct_gap_eV": 1.83, "density_g_per_cm3": 5.84, "volume_Å3_per_atom": 18.73, "magnetic_order": "ferromagnetic", "kind_of_order_is_decided_in_this_method": false, "net_moment_μB_per_formula_unit": 2.0, "formation_energy_with_spin_orbit_eV_per_atom": -2.658, "band_gap_with_spin_orbit_eV": 1.79, "dimensions_of_bonding": 3, "is_polar": false, "nearest_neighbours_Å": {"V–F": 1.93, "Tl–F": 2.64, "Rb–F": 2.73}, "neighbours": {"Rb": "6 F (2 at 2.73, 2 at 2.75 and 2 at 2.80 Å) [RbF₆ octahedron, angles 74 to 106°]", "Tl": "6 F at 2.64 to 3.05 Å [1 more F at 3.27 Å]", "V": "6 F (4 at 1.93 and 2 at 2.00 Å) [VF₆ octahedron]", "F1": "1 V at 2.00 Å, 2 Tl at 2.64 and 2.68 Å and 1 Rb at 2.73 Å", "F2": "1 V at 1.93 Å, 2 Tl at 2.72 and 3.05 Å and 1 Rb at 2.80 Å", "F3": "1 V at 1.93 Å, 1 Rb at 2.75 Å and 2 Tl at 2.83 and 2.88 Å"}, "shortest_distances_of_other_pairs_Å": {"Tl–V": 3.56, "Rb–Tl": 3.82}, "lowest_mixture_of_other_formulas": [{"formula": "Tl3VF6", "space_group": "P2_1/c", "share_of_atoms": 0.5, "formation_energy_eV_per_atom": -2.471, "structure_is_from": "Alexandria"}, {"formula": "Rb2VF5", "space_group": "P4/mmm", "share_of_atoms": 0.4, "formation_energy_eV_per_atom": -3.19, "structure_is_by_analogy": true}, {"formula": "TlF", "space_group": "Pbcm", "share_of_atoms": 0.1, "formation_energy_eV_per_atom": -1.893, "structure_is_from": "the Materials Project"}], "energy_above_that_mixture_meV_per_atom": 4}, "notes_on_the_results": {"notes": ["The lowest orders that were compared lie within 1 meV per magnetic atom of each other, so in this method the crystal would order only below about 10 K, if at all, unless other pairs of spins couple more strongly.", "Through its 6 F, Tl shares edges with 1 Tl and 2 V, and corners with 4 Tl (Tl–F–Tl 102 to 110°) and 2 V. Through its 6 F, V shares edges with 4 Tl, and corners with 4 Tl. That count leaves out Rb.", "The magnetic order is undecided, since the lowest states are too close to rank with confidence.", "Occupations of the d shells' natural orbitals, out of 1 for each spin, with U = 1 eV on V: V, majority 0.99 × 2, 0.23, 0.18, 0.12 and minority 0.19, 0.16, 0.09, 0.07 × 2.", "The electrons with a U may settle in several states, and this is the lowest that a search found in this cell.", "The band gap is indirect, from the zone-boundary point k = (0.5, 0, −1) to Γ. Both edges of the gap belong to the majority spin. The least direct gap within one spin lies at Γ. Here k is in the reciprocal axes of the conventional cell."]}, "run_times": {"relaxation_and_ground_state": ["The learned potential PET-OMat, first guess at the structure, which DFT may not use (20 atoms): 8 s on 4 vCPUs (Intel Xeon).", "Our DFT code, r²SCAN+U single point, 7 runs (20 atoms): from 16 s (24 k-points, light settings) to 73 s (32 k-points, spin-polarised, light settings) on 4 vCPUs (Intel Xeon), summing to 5.1 min.", "Our DFT code, r²SCAN+U single point, 12 runs (spin-polarised): from 15 s (20 atoms, 36 k-points, light settings) to 1.9 min (20 atoms, 96 k-points) on 16 vCPUs (Intel Xeon), summing to 8.2 min.", "Our DFT code, r²SCAN+U search for the lowest filling of the orbitals, 2 runs (20 atoms, 8 k-points, spin-polarised, light settings): 53 s to 8.2 min each on 4 vCPUs (Intel Xeon).", "Our DFT code, r²SCAN+U relaxation (20 atoms, 24 k-points, spin-polarised, 10 steps): 55 s on 16 vCPUs (Intel Xeon).", "Our DFT code, r²SCAN+U single point with band energies, 3 runs (20 atoms, spin-polarised): from 17 s (24 k-points, bands at 17 k-points) to 89 s (96 k-points, bands at 78 k-points) on 16 vCPUs (Intel Xeon), summing to 2.3 min.", "Our DFT code, r²SCAN+U+SOC single point with band energies (20 atoms, 24 k-points, bands at 17 k-points): 56 s on 16 vCPUs (Intel Xeon).", "Together these used 4.2 vCPU-hours."]}}